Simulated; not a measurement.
{"formula": "Ba3V2O8", "space_group": "R-3m", "property": "formation and cohesive energy", "units": {"formation energy": "eV per atom", "cohesive energy": "eV per atom"}, "notes": ["The measured volume is a single paper's, mostly at room temperature, and other papers' can differ from it by 1 or 2%.", "These energies are for 0 K, without zero-point motion, and without spin–orbit coupling unless their method names it.", "The starting structure is a measured one from the Crystallography Open Database, with 13 atoms in the primitive cell.", "The ground states with a U are in PBE+U (U = 2.4 eV on V).", "A method without structure_from relaxed the crystal itself. Its time sums all of its runs on this crystal, with any search of magnetic orders. A method with structure_from starts from that ground state, whose runs its time leaves out, and so does one with relaxed_again_from, which then relaxes the crystal by its own method. Runs on elements and free atoms, which many crystals share, are mostly left out too. Machines differ, so like runs' times can differ severalfold. K-points are counted before symmetry."], "calculated": {"the local density approximation": [{"method": "LDA", "program": "our DFT code", "notes": ["Its PAW files were made for PBE, and in tests two programs' LDA formation energies typically differed by 0.01 eV per atom, and by 0.02 in oxides."], "values": {"formation energy": -3.193}, "volume_above_measured_percent": -5.8, "vCPU_hours": 0.056, "longest_run": "Our DFT code, LDA single point with band energies (13 atoms, 4×4×4 k-mesh, bands at 51 k-points): 12 s on 4 vCPUs (AMD EPYC)"}], "GGAs": [{"method": "BLYP", "program": "our DFT code", "values": {"formation energy": -3.039}, "volume_above_measured_percent": 7.7, "vCPU_hours": 0.058, "longest_run": "Our DFT code, BLYP single point (13 atoms, 196 k-points): 13 s on 4 vCPUs (AMD EPYC)"}, {"method": "PBE", "program": "VASP 6.6.1", "values": {"formation energy": -2.897}, "volume_above_measured_percent": 3.2}, {"method": "PBE", "program": "our DFT code", "values": {"formation energy": -2.895}, "volume_above_measured_percent": 3.2, "vCPU_hours": 0.054, "longest_run": "Our DFT code, PBE single point (13 atoms, 196 k-points): 12 s on 4 vCPUs (AMD EPYC)"}, {"method": "PBEsol", "program": "our DFT code", "values": {"formation energy": -2.951}, "volume_above_measured_percent": -2.1, "vCPU_hours": 0.031, "longest_run": "Our DFT code, PBEsol single point with band energies (13 atoms, 4×4×4 k-mesh, bands at 27 k-points): 6 s on 4 vCPUs (Intel Xeon)"}, {"method": "PBEsol", "program": "VASP 6.6.1", "values": {"formation energy": -2.958}, "volume_above_measured_percent": -2.0}, {"method": "revPBE", "program": "our DFT code", "values": {"formation energy": -2.761}, "volume_above_measured_percent": 6.9, "vCPU_hours": 0.059, "longest_run": "Our DFT code, revPBE single point with band energies (13 atoms, 50 k-points, bands at 49 k-points): 13 s on 4 vCPUs (AMD EPYC)"}, {"method": "RPBE", "program": "our DFT code", "values": {"formation energy": -2.757}, "volume_above_measured_percent": 8.3, "vCPU_hours": 0.04, "longest_run": "Our DFT code, RPBE single point (13 atoms, 196 k-points): 11 s on 4 vCPUs (Intel Xeon)"}], "GGAs with dispersion forces": [{"method": "BEEF-vdW", "program": "VASP 6.6.1", "values": {"formation energy": -2.957}, "volume_above_measured_percent": 5.1}, {"method": "optB86b-vdW", "program": "VASP 6.6.1", "values": {"formation energy": -3.089}, "volume_above_measured_percent": -0.4}, {"method": "optB88-vdW", "program": "VASP 6.6.1", "values": {"formation energy": -3.177}, "volume_above_measured_percent": 0.8}, {"method": "PBE+D3", "program": "our DFT code", "values": {"formation energy": -2.939}, "volume_above_measured_percent": 0.4, "vCPU_hours": 0.054, "longest_run": "Our DFT code, PBE+D3 single point with band energies (13 atoms, 4×4×4 k-mesh, bands at 49 k-points): 11 s on 4 vCPUs (AMD EPYC)"}, {"method": "rev-vdW-DF2", "program": "VASP 6.6.1", "values": {"formation energy": -3.073}, "volume_above_measured_percent": 0.1}, {"method": "revPBE+D3", "program": "our DFT code", "values": {"formation energy": -2.839}, "volume_above_measured_percent": 1.2, "vCPU_hours": 0.061, "longest_run": "Our DFT code, revPBE+D3 single point (13 atoms, 196 k-points): 12 s on 4 vCPUs (AMD EPYC)"}, {"method": "rVV10", "program": "VASP 6.6.1", "values": {"formation energy": -3.104}, "volume_above_measured_percent": 2.3}, {"method": "vdW-DF-cx", "program": "VASP 6.6.1", "values": {"formation energy": -3.026}, "volume_above_measured_percent": -1.5}, {"method": "vdW-DF2", "program": "VASP 6.6.1", "values": {"formation energy": -3.252}, "volume_above_measured_percent": 8.0}, {"method": "vdW-DF3-opt2", "program": "VASP 6.6.1", "values": {"formation energy": -3.105}, "volume_above_measured_percent": -0.6}], "meta-GGAs": [{"method": "LAK", "program": "VASP 6.6.1", "values": {"formation energy": -3.18}, "volume_above_measured_percent": 3.2, "notes_on_the_results": {"notes": ["Its formation energy is from bcc Ba (space group Im-3m), bcc V (space group Im-3m, antiferromagnetic in LAK, unlike the real metal) and O₂ molecules."]}}, {"method": "MS2", "program": "VASP 6.6.1", "values": {"formation energy": -2.984}, "volume_above_measured_percent": 0.1}, {"method": "revTPSS", "program": "VASP 6.6.1", "notes": ["In our tests this functional took one or more elements, which it isn't run on, to energies that seem too low by over 0.1 eV per atom. A compound could do the same."], "values": {"formation energy": -2.893}, "volume_above_measured_percent": 0.3}, {"method": "r²SCAN", "program": "our DFT code", "values": {"formation energy": -3.145, "cohesive energy": 6.08}, "volume_above_measured_percent": 0.6, "vCPU_hours": 0.1, "longest_run": "Our DFT code, r²SCAN single point with band energies (13 atoms, 4×4×4 k-mesh, bands at 49 k-points): 27 s on 4 vCPUs (AMD EPYC 7571)"}, {"method": "r²SCAN", "program": "VASP 6.6.1", "values": {"formation energy": -3.156, "cohesive energy": 6.07}, "volume_above_measured_percent": 0.7}, {"method": "r²SCAN", "program": "ABINIT 10.8.3", "notes": ["With this program's PAW files, the formation energies of some oxides, nitrides and fluorides lay 0.04 to 0.07 eV per atom from another program's in tests."], "values": {"formation energy": -3.093}, "volume_above_measured_percent": 1.9}, {"method": "r²SCAN+D3", "program": "our DFT code", "values": {"formation energy": -3.169}, "volume_above_measured_percent": -0.7, "vCPU_hours": 0.067, "longest_run": "Our DFT code, r²SCAN+D3 single point with band energies (13 atoms, 4×4×4 k-mesh, bands at 49 k-points): 12 s on 4 vCPUs (AMD EPYC)"}, {"method": "r²SCAN+D4", "program": "our DFT code", "values": {"formation energy": -3.186}, "volume_above_measured_percent": -0.3, "vCPU_hours": 0.068, "longest_run": "Our DFT code, r²SCAN+D4 single point with band energies (13 atoms, 4×4×4 k-mesh, bands at 49 k-points): 12 s on 4 vCPUs (AMD EPYC)"}, {"method": "r²SCAN+rVV10", "program": "our DFT code", "values": {"formation energy": -3.199, "cohesive energy": 6.22}, "volume_above_measured_percent": -1.0, "vCPU_hours": 0.1, "longest_run": "Our DFT code, r²SCAN+rVV10 relaxation (13 atoms, 50 k-points, 6 steps): 32 s on 4 vCPUs (AMD EPYC 7R43)"}, {"method": "SCAN", "program": "VASP 6.6.1", "values": {"formation energy": -3.181}, "volume_above_measured_percent": 0.0, "notes_on_the_results": {"notes": ["Its formation energy is from bcc Ba (space group Im-3m), bcc V (space group Im-3m, ferromagnetic in SCAN, unlike the real metal) and O₂ molecules."]}}], "functionals with a Hubbard U": [{"method": "PBE+U", "program": "our DFT code", "is_fitted_to_such_measurements": true, "notes": ["The reference energies of O₂, F₂, Cl₂ and each metal with a U, and most values of U, were fitted to measured formation enthalpies, which may have included this crystal's."], "values": {"formation energy": -3.028}, "volume_above_measured_percent": 3.4, "vCPU_hours": 0.071, "longest_run": "Our DFT code, PBE+U single point (13 atoms, 196 k-points): 14 s on 4 vCPUs (AMD EPYC)"}], "hybrid functionals": [{"method": "B3LYP", "program": "our DFT code", "values": {}, "volume_above_measured_percent": 4.5, "vCPU_hours": 0.23, "longest_run": "Our DFT code, B3LYP relaxation (13 atoms, 16 k-points, 7 steps): 26 s on 16 vCPUs (AMD EPYC)"}, {"method": "HSE06", "program": "our DFT code", "values": {"formation energy": -2.977}, "volume_above_measured_percent": 0.8, "vCPU_hours": 0.31, "longest_run": "Our DFT code, HSE06 relaxation (13 atoms, 16 k-points, 6 steps): 45 s on 16 vCPUs (Intel Xeon)", "notes_on_the_results": {"notes": ["Its formation energy is from bcc Ba (space group Im-3m), bcc V (space group Im-3m, ferromagnetic in the lowest state that our search found in HSE06, unlike the real metal; the moments lower it by about 35 meV per atom) and O₂ molecules."]}}, {"method": "HSE06+D3", "program": "our DFT code", "values": {"formation energy": -3.03}, "volume_above_measured_percent": -3.0, "vCPU_hours": 0.34, "longest_run": "Our DFT code, r²SCAN+rVV10 relaxation (13 atoms, 50 k-points, 6 steps): 32 s on 4 vCPUs (AMD EPYC 7R43)", "notes_on_the_results": {"notes": ["Its formation energy is from bcc Ba (space group Im-3m), bcc V (space group Im-3m, ferromagnetic in the lowest state that our search found in HSE06+D3, unlike the real metal; the moments lower it by about 35 meV per atom) and O₂ molecules."]}}, {"method": "HSEsol", "program": "our DFT code", "values": {"formation energy": -3.044}, "volume_above_measured_percent": -3.0, "vCPU_hours": 0.56, "longest_run": "Our DFT code, HSEsol relaxation (13 atoms, 16 k-points, 8 steps): 88 s on 16 vCPUs (AMD EPYC)", "notes_on_the_results": {"notes": ["Its formation energy is from bcc Ba (space group Im-3m), bcc V (space group Im-3m, ferromagnetic in the lowest state that our search found in HSEsol, unlike the real metal) and O₂ molecules."]}}, {"method": "PBE0", "program": "our DFT code", "values": {}, "volume_above_measured_percent": 0.6, "vCPU_hours": 0.25, "longest_run": "Our DFT code, PBE0 relaxation (13 atoms, 16 k-points, 6 steps): 32 s on 16 vCPUs (AMD EPYC)"}, {"method": "r²SCAN0", "program": "our DFT code", "values": {}, "volume_above_measured_percent": -0.7, "vCPU_hours": 0.19, "longest_run": "Our DFT code, r²SCAN relaxation (13 atoms, 50 k-points, 6 steps): 17 s on 4 vCPUs (Intel Xeon Platinum 8375C)"}, {"method": "r²SCANh", "program": "our DFT code", "values": {}, "volume_above_measured_percent": 0.1, "vCPU_hours": 0.2, "longest_run": "Our DFT code, r²SCANh relaxation (13 atoms, 16 k-points, 6 steps): 22 s on 16 vCPUs (Intel Xeon)"}]}, "without_a_value": [{"methods": ["AM05 in VASP"], "why": "It ran, and gave no value of this that we count. Its report says: Elemental O couldn't be calculated in AM05, so there is no formation energy."}, {"methods": ["r²SCAN-L in VASP"], "why": "Our set-up doesn't run it."}, {"methods": ["OFR2 in VASP"], "why": "Our set-up doesn't run it."}]}